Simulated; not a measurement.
{"formula": "Mg2AuGaSe4", "space_group": "I-42m", "property": "refractive index and optical absorption", "method": {"name": "r²SCAN+rVV10 by independent particles, moved to HSE06's gap, without excitons, local fields, phonons or spin–orbit coupling", "program": "dft", "known_error": "In our tests on 54 crystals with direct gaps over 1.2 eV, it missed the refractive index measured below the gap by 3% on average, while Abbe numbers were about a quarter too high, and absorption near the edge was often only half the measured."}, "notes": ["If p, d or f levels of Au form a band edge, spin–orbit coupling mixes them, which can shrink the spread between polarisations.", "The onsets share the error of HSE06's gap. In our tests on 150 semiconductors to which it gave 1 to 4 eV, HSE06 missed the measured gap by 0.3 eV on average, and was up to about 1 eV too narrow in ionic ones.", "The remaining notes are on the crystal's structure and ground state.", "The gap in r²SCAN+rVV10 is typically 20 to 30% too narrow, by our tests."], "caution": "Some of these results are doubtful; see the notes after them.", "values": {"refractive_index_at_long_wavelengths": 2.5, "electronic_permittivity": 6.23, "refractive_index_at_589_nm": 2.82, "refractive_index_at_589_nm_by_polarisation": {"across c": 2.88, "along c": 2.69}, "birefringence_at_long_wavelengths": 0.103, "birefringence_at_589_nm": 0.189, "abbe_number": null, "onset_of_direct_absorption_at_1_per_μm_eV": 2.0, "onset_above_band_gap_eV": 0.09, "onset_of_direct_absorption_at_10_per_μm_eV": 2.96, "direct_absorption_at_589_nm_per_μm": 2.5, "efficiency_of_an_ideal_solar_cell_0.5_μm_thick_by_direct_absorption_percent": 22.0}, "structure": {"cell": {"a": 5.939, "c": 11.346}, "sites": [["Mg", "4d", 0, 0.5, 0.25], ["Au", "2a", 0, 0, 0], ["Ga", "2b", 0, 0, 0.5], ["Se", "8i", 0.2343, 0.2343, 0.3778]], "relaxed_in": "r²SCAN+rVV10", "starting_structure": "a calculated one from the Alexandria database"}, "ground_state": {"method": "r²SCAN+rVV10", "program": "dft", "energy_above_hull_meV_per_atom": 77, "magnetic_order": "none"}, "notes_on_the_results": {"notes": ["Every transition is moved up by 0.55 eV, which makes the least direct gap 1.91 eV, as in HSE06. That is also its band gap.", "The transition across r²SCAN+rVV10's least direct gap, at Γ, is allowed: its Kane energy 2|p|²/m is 2.04 eV, as a mean over polarisations (0.00 across c and 6.1 along c). Another strong transition lies only 0.09 eV higher, and isn't counted.", "Some polarisation reaches 1 per μm at 1.94 eV, and at 2.02 eV all of them do, a spread of 0.08 eV. By axis, it is first reached at 2.02 eV across c and 1.94 eV along c.", "Up to 9 eV, the mean ε₂, smoothed, has peaks of 6.3 at 3.5 eV, 5.5 at 4.3 eV and 10 at 7.2 eV.", "Light of 589 nm lies above the direct gap, so the index there is the real part of a complex one, which we haven't tested and which can change fast with the wavelength. The mean index rises by 0.1192 from 656 to 486 nm, for an Abbe number of 15.3, which doesn't count, since the crystal absorbs at or near those wavelengths.", "Sunlight (AM1.5G) offers 16.8 mA/cm² above the band gap of 1.91 eV, of which a film 500 nm thick on a mirror, with no reflection at its front, absorbs 14.9. With only the radiative loss of a perfect absorber with that gap, a film's efficiency would be 22.0%.", "Spin–orbit coupling, which is left out, narrows the least direct gap by 0.08 eV, and may move the onsets by as much."]}, "run_times": {"this_property": ["HSE06 single point with band energies (8 atoms, 75 k-points, bands at 6 k-points): 39 s on 16 vCPUs (AMD EPYC).", "r²SCAN+rVV10 single point with independent-particle optics, 2 runs (8 atoms, 75 k-points): 20 s (1 k-point for the optics, 13 empty bands) and 3.3 min (37 empty bands) on 4 vCPUs (AMD EPYC).", "Together these used 25 vCPU-minutes."]}}